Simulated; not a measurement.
{"formula": "Li2CdCoF6", "space_group": "R3", "property": "magnetic ordering temperature, exchange couplings and magnons", "method": {"name": "r²SCAN+U (U = 2.3 eV on Co) fit to collinear orders' energies, with a classical Monte Carlo", "program": "The DFT code and UppASD 6.0.2", "known_error": "On oxides and fluorides with a U it was mostly too low, and came within a quarter of the measured ordering temperature for 7 of 9 in our first test but only 1 of 11 in a second, where it gave 0.1 to 2 times the measured one, and it was far too high for a ferromagnetic iodide."}, "notes": ["These values belong to the calculated collinear order, which may well not be the real one, and another order would have others.", "The couplings are from the energies of collinear orders, with the relaxed crystal held. 18 runs were made, in cells of up to 40 atoms. The k-meshes have 24 to 49 points.", "The model leaves out anisotropy, which can hold a collinear order against a small gain.", "The Curie–Weiss temperature is much rougher than an ordering temperature, and can have the wrong sign where couplings compete.", "A coupling's neighbours are the number of such pairs that an atom of its first site has, on average.", "With the same couplings, quantum spins S would have mean-field and Curie–Weiss temperatures (S + 1)/S times as large as these classical ones.", "With a U the couplings and magnons may still be too strong. Classical spins order too low, which can hide that in the temperature.", "The remaining notes are on the crystal's structure and ground state.", "In our tests on five chlorides and bromides, the gap in r²SCAN with a U was up to 1.5 eV too narrow. We have tested no fluoride, whose gap may be several eV too narrow.", "r²SCAN+U can choose the wrong magnetic order, or give one to a crystal that really has none."], "caution": "Some of these results are doubtful; see the notes after them.", "values": {"curie_temperature_K": null, "mean_field_temperature_K": null, "curie_weiss_temperature_K": -0.43, "model_keeps_the_order": false, "magnon_bandwidth_meV": null, "mean_spins_with_what_they_induce_μB": {"Co": 3.0}, "chief_couplings": [{"pair": "Co–Co", "distance_Å": 5.24, "neighbours": 6, "J_meV": 0.0}, {"pair": "Co–Co", "distance_Å": 5.56, "neighbours": 6, "J_meV": -0.02}, {"pair": "Co–Co", "distance_Å": 7.64, "neighbours": 6, "J_meV": 0.0}, {"pair": "Co–Co", "distance_Å": 9.07, "neighbours": 6, "J_meV": 0.0}, {"pair": "Co–Co", "distance_Å": 9.26, "neighbours": 6, "J_meV": 0.0}]}, "structure": {"cell": {"a": 5.236, "c": 13.997}, "sites": [["Li", "3a", 0, 0, 0], ["Li", "3a", 0, 0, 0.4931], ["Cd", "3a", 0, 0, 0.2121], ["Co", "3a", 0, 0, 0.7044], ["F", "9b", 0.0124, 0.3248, 0.0996], ["F", "9b", 0.0195, 0.6263, 0.2719]], "relaxed_in": "r²SCAN+U (U = 2.3 eV on Co)", "starting_structure": "a calculated one from the Alexandria database"}, "ground_state": {"method": "r²SCAN+U", "program": "dft", "energy_above_hull_meV_per_atom": 39, "magnetic_order": "ferromagnetic", "kind_of_order_is_decided_in_this_method": false}, "notes_on_the_results": {"notes": ["They are fitted to E = −Σ J e·e over pairs of unit vectors, so a positive J favours parallel spins. There are 6 couplings, out to 9.3 Å, which take in those of longer bonds. Of the couplings, 1 is too small to tell from none, and taken as none. The fit misses the energies by 0.00 meV per spin, where those energies span 0.11 meV per spin. One of the orders lies 0.11 meV per spin below the calculated order.", "All of one atom's couplings add up to: Co −0.11 meV.", "Cooled in UppASD, the model ends in another collinear order, 0.11 meV per spin below this order. In that state the Co–Co pairs at 5.56 Å that are parallel in this order have a mean cosine of −1.00, and the Co–Co pairs at 7.64 Å that are parallel in this order have a mean cosine of −1.00.", "In a classical Monte Carlo (UppASD) the cooled state orders at 0.30 K, against 0.43 K in mean field. Since that state isn't the collinear order that was calculated, neither of its temperatures is given as a value.", "The remaining notes are on the crystal's structure and ground state.", "The magnetic order is undecided, since the lowest states are too close to rank with confidence.", "The gap depends on the order: in r²SCAN+U and on the same k-points, another state, with opposed spins and no net moment, has a gap that is 0.09 eV wider."]}, "run_times": {"this_property": ["r²SCAN+U single point, 2 runs (20 atoms, 49 k-points, spin-polarised): 9 to 10 s each on 4 vCPUs (AMD EPYC).", "r²SCAN+U single point, 16 runs (spin-polarised): from 7 s (20 atoms, 48 k-points) to 21 s (40 atoms, 24 k-points) on 16 vCPUs, summing to 3.6 min.", "UppASD, classical Heisenberg Monte Carlo temperature scan with the model's ground state (1 spin and 15 couplings per cell, supercells of some thousands of spins): 24 s on 16 vCPUs (Intel Xeon).", "Together these used 65 vCPU-minutes."]}}